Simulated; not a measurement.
{"formula": "CsTlVS3", "space_group": "P-1", "property": "refractive index and optical absorption", "method": {"name": "r²SCAN+rVV10 by independent particles, moved to HSE06's gap, without excitons, local fields, phonons or spin–orbit coupling", "program": "dft", "known_error": "In our tests on 54 crystals with direct gaps over 1.2 eV, it missed the refractive index measured below the gap by 3% on average, while Abbe numbers were about a quarter too high, and absorption near the edge was often only half the measured."}, "notes": ["The onsets share the error of HSE06's gap. We have no test on such crystals, and in our tests on other compounds of early transition metals HSE06 was usually wider than the measured gap, mostly an edge of absorption, by 0.4 to 1.0 eV.", "Coordinates of k are in the reciprocal axes of the conventional cell.", "The remaining notes are on the crystal's structure and ground state.", "Without spin–orbit coupling, a narrow gap in r²SCAN+rVV10 of a compound of Sb, Te, Hg or Tl can be too wide as well as too narrow."], "caution": "Some of these results are doubtful; see the notes after them.", "values": {"refractive_index_at_long_wavelengths": 2.33, "electronic_permittivity": 5.43, "refractive_index_at_589_nm": 2.58, "refractive_index_at_589_nm_by_polarisation": {"at 5° from a": 2.31, "at 41° from b": 2.43, "at 26° from c": 2.96}, "birefringence_at_long_wavelengths": 0.38, "birefringence_at_589_nm": 0.651, "abbe_number": null, "onset_of_direct_absorption_at_1_per_μm_eV": 2.09, "onset_above_band_gap_eV": 0.19, "onset_of_direct_absorption_at_10_per_μm_eV": 2.72, "direct_absorption_at_589_nm_per_μm": 1.5, "efficiency_of_an_ideal_solar_cell_0.5_μm_thick_by_direct_absorption_percent": 14.8}, "structure": {"cell": {"a": 7.026, "b": 7.851, "c": 8.469, "alpha": 72.87, "beta": 64.9, "gamma": 57.38}, "sites": [["Cs", "2i", 0.1721, 0.4132, 0.1761], ["Tl", "2i", 0.4007, 0.8158, 0.379], ["V", "2i", 0.1086, 0.9518, 0.8292], ["S", "2i", 0.0708, 0.1656, 0.6016], ["S", "2i", 0.244, 0.0184, 0.9858], ["S", "2i", 0.3414, 0.6487, 0.7475]], "relaxed_in": "r²SCAN+rVV10", "starting_structure": "a guess, made by putting other elements into another crystal's structure, and relaxing or resizing it with learned potentials"}, "ground_state": {"method": "r²SCAN+rVV10", "program": "dft", "energy_above_hull_meV_per_atom": 12, "magnetic_order": "none"}, "notes_on_the_results": {"notes": ["Every transition is moved up by 1.15 eV, which makes the least direct gap 2.07 eV, as in HSE06. The band gap in HSE06 is 1.90 eV, and without phonons nothing is absorbed between the two.", "The transition across r²SCAN+rVV10's least direct gap, at the zone-boundary point k = (0.5, 0.5, 0), is weak: its Kane energy 2|p|²/m is 0.02 eV, as a mean over polarisations. The first transition at that point whose mean Kane energy is 1 eV or more lies 1.69 eV higher.", "Some polarisation reaches 1 per μm at 2.07 eV, and at 2.61 eV all of them do, a spread of 0.54 eV. The first polarisation lies at 28° from c and the last at 52° from a, 74° apart. In between, the strongest absorption falls back to 0.89 per μm, at 2.35 eV.", "Up to 9 eV, the mean ε₂, smoothed by 0.1 eV, has peaks of 1.6 at 2.8 eV, 5.7 at 3.9 eV, 7.9 at 4.7 eV and 7.1 at 6.8 eV.", "Light of 589 nm lies above the direct gap, so the index there is the real part of a complex one, which we haven't tested and which can change fast with the wavelength. The mean index rises by 0.2269 from 656 to 486 nm, for an Abbe number of 7.0, which doesn't count, since the crystal absorbs at or near those wavelengths.", "Sunlight (AM1.5G) offers 17.0 mA/cm² above the band gap of 1.90 eV, of which a film 500 nm thick on a mirror, with no reflection at its front, absorbs 10.1 by direct transitions. With only the radiative loss of a perfect absorber with that gap, a film's efficiency would be 14.8%. That is as uncertain as the absorption near the edge.", "The shift exceeds the gap that it corrects, so the strength of the absorption near the edge is uncertain. If p, d or f levels of Tl form a band edge, spin–orbit coupling mixes them, which can brighten a weak or forbidden transition, though not one that parity forbids, and can shrink the spread between polarisations."]}, "run_times": {"this_property": ["HSE06 single point with band energies (12 atoms, 48 k-points, bands at 4 k-points): 17 s on 32 vCPUs (Intel Xeon).", "r²SCAN+rVV10 single point with independent-particle optics (12 atoms, 100 k-points, 126 bands, k·p interpolation between the k-points): 41 s on 16 vCPUs (Intel Xeon).", "r²SCAN+rVV10 single point with independent-particle optics (12 atoms, 100 k-points, 1 k-point for the optics, 30 empty bands): 12 s on 16 vCPUs (AMD EPYC).", "Together these used 23 vCPU-minutes."]}}